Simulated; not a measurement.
{"formula": "CaBi2RhO6", "space_group": "P2_1/c", "property": "surface energy and work function", "of": {"face": "(0 0 1)", "terminations": ["half a plane of BiO, with BiO at 0.42 Å beneath it as cut", "half a plane of BiO, with O at 1.17 Å beneath it as cut"]}, "method": {"name": "r²SCAN on a slab", "program": "dft", "known_error": "In our r²SCAN tests on four faces of Fe and Ni, work functions were 0.25 to 1.0 eV too low, and Fe's mean surface energy matched measurement; other magnets' are untested."}, "notes": ["The slab was started in the crystal's magnetic order, and no other was tried at the face.", "The surface stress is rough: in our test on one face of a metal, it went from 0.8 to 1.9 N/m with the mesh and the thickness.", "The moments are sizes, for each element's outermost atoms, however deep those lie. Each is within a sphere whose radius is about 0.4 of its atom's shortest bond, so a change in that bond at the face changes the value by that alone.", "The cut leaves half of one plane on each side, and a face that ends in a whole plane can have very different values.", "The cut breaks 11.8 Bi–O (2.30 to 2.68 Å), 4.4 Ca–O (2.32 Å) and 1.5 Rh–O (2.01 Å) bonds per nm², for the two new faces together.", "The slab's two sides differ, so its energy and stress are their means, and any pair of numbers is in the order of the terminations.", "The slab is bare and stoichiometric. A learned potential (PET-OMat) chose its cut and starting positions, from which r²SCAN relaxed it, with its middle held. A reconstruction may have been missed, and no other thickness was tried.", "The values leave out spin–orbit coupling.", "The remaining notes are on the crystal's structure and ground state.", "Without a U, r²SCAN can turn an insulating oxide or halide with moments into a metal.", "The magnetic orders were compared without spin–orbit coupling, which is strong on Rh, and can change which is lowest.", "r²SCAN can give a metal moments that are too large, or that the real one lacks, and can choose the wrong order."], "structure": {"cell": {"a": 5.494, "b": 6.149, "c": 9.741, "beta": 123.62}, "sites": [["Ca", "2a", 0, 0, 0], ["Bi", "4e", 0.2284, 0.0632, 0.7204], ["Rh", "2d", 0.5, 0, 0.5], ["O", "4e", 0.159, 0.07, 0.2719], ["O", "4e", 0.1992, 0.6607, 0.0207], ["O", "4e", 0.3921, 0.2444, 0.0805]], "relaxed_in": "r²SCAN", "starting_structure": "a calculated one from the Alexandria database", "slab": {"atoms": 80, "thickness_A": 16.2, "surface_cell": {"a": 5.49, "b": 12.3, "gamma": 90.0}}}, "values": {"mean_surface_energy_J_per_m2": 0.86, "work_function_eV": [3.85, 4.33], "mean_tensile_surface_stress_averaged_over_directions_N_per_m": 0.8, "outer_atoms_move_out_from_slab_middle_A": [{"Bi": 0.0, "O": -0.11}, {"Bi": -0.1, "O": -0.13}], "moment_within_spheres_of_topmost_atoms_μB": [{"Rh": {"least": 0.13, "greatest": 0.44}}, {"Rh": 0.58}], "their_moment_within_spheres_in_the_crystal_μB": [{"Rh": 0.44}, {"Rh": 0.44}]}, "ground_state": {"method": "r²SCAN", "program": "dft", "energy_above_hull_meV_per_atom": 40, "magnetic_order": "ferromagnetic"}, "notes_on_the_results": {"notes": ["Another cut of this face gives 0.77 J/m², as the mean of its two sides."]}, "run_times": {"this_property": ["The learned potential PET-OMat, first guess at the structure, which DFT may not use (20 atoms): 14 s on 4 vCPUs (AMD EPYC).", "The learned potential PET-OMat, screening and relaxations of candidate slabs, 3 runs (at most 96 atoms): from 64 s (1 face) to 6.8 min (14 faces) on 16 vCPUs, summing to 9.8 min.", "r²SCAN relaxation in a fixed cell, 6 runs (spin-polarised, cell with vacuum): from 1.9 min (40 atoms, 30 k-points, 7 steps) to 11 min (40 atoms, 35 k-points, 13 steps) on 16 vCPUs, summing to 32 min.", "r²SCAN single point, 10 runs: from 33 s (20 atoms, 770 k-points) to 8.1 min (80 atoms, 50 k-points, spin-polarised, cell with vacuum) on 16 vCPUs, summing to 35 min.", "r²SCAN single point with band energies (40 atoms, 70 k-points, bands at 29 k-points, cell with vacuum): 2.2 min on 16 vCPUs (AMD EPYC).", "Together these used 21 vCPU-hours.", "These runs were for 5 cuts of its faces together."]}}